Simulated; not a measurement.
{"formula": "YZr2Ag", "space_group": "P4mm", "property": "orbital make-up of the electronic states", "method": {"name": "r²SCAN, with Löwdin's projections of the states", "program": "our DFT code", "known_error": "In our tests on 61 crystals, our DFT code and VASP agreed within 0.05 eV on a centre and 1 point on a share nine times in ten, but another choice of orbitals often changes a share by 10 to 60% of itself, and typically moves a centre by 0.1 eV, or by 0.3 for an early metal's d and 0.7 for a metal's p."}, "notes": ["Our DFT code projects the states on free atoms' orbitals, made orthogonal by Löwdin's method, and our own script averages over energy, so counts and shares are approximate.", "A shell's centre is the mean energy of the middle 80% of its filled states, over all its element's atoms, and its marks are the means around their 10% and 90% points. Its count includes its share of the bonds, so a formally empty shell has one too.", "Energies are from the Fermi level, and states are counted down to −12 eV, or −17 for Y 4d and Zr 4d. A shell may have gaps between its marks, so its centre is a mean and needn't be a level. Weight in a distant band can pull a mark far out, and the centre too.", "Densities of states are of both spins, and are converged to about 5%, except beside narrow peaks and in dips. Those at the Fermi level are averaged over about 0.1 eV, so beside a steep edge they take in its tail.", "The rest of the states lies in shells that aren't named, such as most elements' outer s, or in no orbital, as between the atoms. Most metals' empty p shells aren't projected on, so their neighbours' counts and shares take in part of that weight.", "The d shell of Y is wide enough to take in part of the neighbours' states, so its weight in the filled states and at the Fermi level can be too high."], "caution": "The crystal's structure or ground state is in some doubt; see the notes after the results.", "values": {"filled_shells": {"Y 4d": {"electrons_per_atom": 2.2, "centre_eV": -1.27, "lower_mark_eV": -3.9, "upper_mark_eV": -0.2}, "Zr 4d": {"electrons_per_atom": 3.1, "centre_eV": -1.37, "lower_mark_eV": -3.2, "upper_mark_eV": -0.4}, "Ag 4d": {"electrons_per_atom": 9.7, "centre_eV": -5.33, "lower_mark_eV": -5.7, "upper_mark_eV": -4.7}}, "states_at_the_fermi_level_per_eV_per_atom": 0.73, "mean_states_per_eV_per_atom_in_ranges_from_the_fermi_level": {"−1.5 to 0 eV": 1.0, "−0.3 to 0 eV": 0.9, "0 to 0.3 eV": 0.81, "0 to 1.5 eV": 1.18}, "shares_at_the_fermi_level_percent": {"Zr 4d": 46, "Y 4d": 33, "Ag 4d": 1, "the rest": 20}, "states_at_the_fermi_level_per_eV_per_atom_of_its_element": {"Y 4d": 0.97, "Zr 4d": 0.67, "Ag 4d": 0.035}}, "structure": {"cell": {"a": 3.332, "c": 8.532}, "sites": [["Y", "1a", 0, 0, 0], ["Zr", "1a", 0, 0, 0.4637], ["Zr", "1b", 0.5, 0.5, 0.7056], ["Ag", "1b", 0.5, 0.5, 0.2489]], "relaxed_in": "r²SCAN", "starting_structure": "a calculated one from the Alexandria database"}, "ground_state": {"method": "r²SCAN", "program": "our DFT code", "energy_above_hull_meV_per_atom": 108, "magnetic_order": "ferromagnetic", "kind_of_order_is_decided_in_this_method": false}, "notes_on_the_results": {"notes": ["Within 1.5 eV of the Fermi level the density of states, per eV and atom and averaged over about 0.1 eV, is highest (1.55) at +1.40 eV. Within 1.5 eV of the Fermi level it is lowest (0.69) at +0.10 eV.", "The remaining notes are on the crystal's structure and ground state.", "The magnetic order is undecided, since the lowest states are too close to rank with confidence. DFT often gives a metal weak moments that the real one lacks, so this one's may not be real."]}, "run_times": {"this_property": ["Our DFT code, r²SCAN single point with density of states (4 atoms, 484 k-points, 3,200-point k-mesh for the density of states, spin-polarised): 35 s on 16 vCPUs (Intel Xeon)."]}}